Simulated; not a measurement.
{"formula": "Ca2CoCu3Ge4", "space_group": "P-4m2", "property": "magnetocrystalline anisotropy and orbital moments", "method": {"name": "r²SCAN with spin–orbit coupling, in the projected form, by second variation, summed by tetrahedra", "program": "dft", "known_error": "On 20 ferromagnetic metals in our tests, given their measured structures and orders, it had the measured easy direction for 16 and the anisotropy constant within a factor of two for 10, but another order can reverse its sign. r²SCAN has no unique form for spins that can tilt. On 60 random magnets with small cells, in the DFT code but with smearing, older PAW data and coarser k-meshes, the spin–orbit part in its multicollinear form, which we trust less, differed from the projected form's by a median of 21%, and had the other sign for 6. In the projected form, second variation came within 10% of self-consistent runs for 56 of the 58 of those that had both."}, "notes": ["In the calculated order, spins are opposed in all of the Co–Co pairs at 4.10 Å and in none at 5.79 Å. The real crystal's pattern can be another.", "The anisotropy is for 0 K, and includes the dipolar energy. We haven't tested the orbital moments against measurements.", "The remaining notes are on the crystal's structure and ground state.", "r²SCAN puts the magnetic metals Cr, Fe and Co too low in energy beside many of their compounds, so one that has been made can seem unstable, most of all where that element is among its competing phases.", "r²SCAN can give a metal moments that are too large, or that the real one lacks, and can choose the wrong order."], "caution": "Some of these results are doubtful; see the notes after them.", "structure": {"cell": {"a": 4.096, "c": 10.194}, "sites": [["Ca", "2g", 0, 0.5, 0.2448], ["Co", "1a", 0, 0, 0], ["Cu", "1b", 0.5, 0.5, 0], ["Cu", "2g", 0, 0.5, 0.6361], ["Ge", "1c", 0.5, 0.5, 0.5], ["Ge", "1d", 0, 0, 0.5], ["Ge", "2g", 0, 0.5, 0.8728]], "relaxed_in": "r²SCAN", "starting_structure": "a calculated one from the Alexandria database"}, "values": {"anisotropy_constant_MJ_per_m3": 0.0069, "anisotropy_energy_meV_per_magnetic_atom": 0.0074, "easy_axis": "c", "direction_is_clear_of_the_k_point_error": false, "orbital_moments_μB": {"spins along c": {"Co": 0.079}, "spins along a": {"Co": 0.08}}}, "ground_state": {"method": "r²SCAN", "program": "dft", "energy_above_hull_meV_per_atom": 50, "magnetic_order": "antiferromagnetic"}, "notes_on_the_results": {"notes": ["Spin–orbit coupling is added to the collinear state by second variation. In r²SCAN the spin moments within atomic spheres are Co ±1.72 μB.", "The easy axis comes out as c. Spins at right angles to it, along a, cost 0.0074 meV per magnetic atom more, so K = 0.0069 MJ/m³, to within about 0.0061 from the k-points and how they are summed. K is too near its error, so which direction is easier isn't settled.", "In meV per magnetic atom, the energy along a less that along c is made of +0.0028 from spin–orbit coupling in second variation with smearing, +0.0015 from removing the smearing and +0.0030 from the dipolar fields between the atoms (without a sample's shape). Half the change in each element's spin–orbit energy is Ca +0.0018, Co +0.0072, Cu −0.0163, Ge +0.0118. That splits what two elements cause together equally between them, and would add up to the first part if second order were exact. The shares leave out what removing the smearing adds, so they are at best a rough guide to which element causes the anisotropy.", "Orbital moments are means over a site's atoms, projected on orthogonalised (Löwdin) atomic orbitals, in second variation, and positive where parallel to the atom's spin.", "The elements' parts nearly cancel, so second variation may be far off a self-consistent result.", "The dipolar part is summed over the spin density of the run without spin–orbit coupling. It leaves out each atom's field on itself, taking an atom to be all the points that lie nearest to it. With touching spheres as the atoms, it would be +0.0020 meV per magnetic atom, in place of +0.0030.", "In its projected form, r²SCAN sees the spin density only along the direction that is being tested, so a tilt of the spins away from that direction has no exchange field.", "By the DFT code's own check, second variation's spin–orbit part may be off even in sign, through terms of higher order in the coupling or too coarse a k-mesh.", "The finest k-mesh has 1,176 points. The directions' energies are summed on it by tetrahedra, which have no smearing but converge more slowly with the k-mesh. The density, the spin and orbital moments and the elements' shares have a Gaussian smearing of 0.1 eV. The PAW data and the cutoff, of 561 eV, are the defaults of the DFT code."]}, "run_times": {"this_property": ["r²SCAN single point (20 atoms, 147 k-points, spin-polarised): 57 s on 8 vCPUs (Intel Xeon).", "NumPy and SciPy, dipolar sum over the spin density: 12 s on 8 vCPUs (Intel Xeon).", "r²SCAN single point with force-theorem magnetic anisotropy, continued from the converged state (20 atoms, 147 k-points, 1,176-point k-mesh for the non-self-consistent bands, spin-polarised): 9.2 min on 8 vCPUs (Intel Xeon).", "Together these used 83 vCPU-minutes."]}}